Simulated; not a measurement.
{"formula": "KIn2Br3", "space_group": "I4/mmm", "property": "band gap", "method": {"name": "HSE06, without phonons or spin–orbit coupling, but for the values that name the coupling", "program": "dft", "known_error": "In our tests on 31 oxides and halides of Zn, Cd, Ga, In, Ge, Sn or Sb, HSE06's gap was nearly always narrower than the measured one, by 0.55 eV on average."}, "notes": ["HSE06's band edges were sought on its k-mesh, at points where the ground state's bands lie at or near their edges, and where its own levels pointed to a narrower gap. So a place that symmetry doesn't fix is usually taken from those bands, and is only rough.", "Coordinates of k are in the reciprocal axes of the conventional cell."], "structure": {"cell": {"a": 4.624, "c": 19.697}, "sites": [["K", "2a", 0, 0, 0], ["In", "4e", 0, 0, 0.3338], ["Br", "2b", 0, 0, 0.5], ["Br", "4e", 0, 0, 0.1636]], "relaxed_in": "r²SCAN+rVV10", "starting_structure": "a calculated one from the Alexandria database"}, "values": {"band_gap_eV": 2.18, "gap_type": "indirect, but nearly direct", "valence_top_at": "near k = (0.5, 0, 0)", "conduction_bottom_at": "zone-boundary point k = (0.5, 0, 0.5)", "least_direct_gap_eV": 2.19, "least_direct_gap_at": "zone-boundary point k = (0.5, 0, 0.5)", "band_gap_with_spin_orbit_eV": 2.15}, "ground_state": {"method": "r²SCAN+rVV10", "program": "dft", "energy_above_hull_meV_per_atom": 50, "band_gap_eV": 1.77, "magnetic_order": "none"}, "notes_on_the_results": {"notes": ["At their nearest, the two edges' k-points lie 0.16 Å⁻¹ apart.", "The gap with spin–orbit coupling is HSE06's, less the 0.03 eV that the coupling takes from the gap in r²SCAN on this structure."]}, "run_times": {"this_property": ["HSE06 single point with band energies (6 atoms, 75 k-points, bands at 2 k-points): 13 s on 16 vCPUs (Intel Xeon).", "r²SCAN single point, 2 runs (6 atoms): 5 s (75 k-points) and 11 s (243 k-points) on 4 vCPUs (Intel Xeon).", "r²SCAN single point with band energies, 3 runs (6 atoms, 75 k-points): from 7 s (bands at 51 k-points) to 9 s (bands at 11 k-points) on 4 vCPUs (Intel Xeon), summing to 23 s.", "r²SCAN+SOC single point with band energies (6 atoms, 75 k-points, with a search for the band edges over many further k-points): 7 s on 16 vCPUs (Intel Xeon).", "Together these used 7.9 vCPU-minutes.", "Of these, the runs added for a study of the band edges with spin–orbit coupling (methods run: r²SCAN, r²SCAN+SOC) used 4.5 vCPU-minutes.", "A calculation may also rest on runs that weren't added for it."]}}